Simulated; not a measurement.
{"formula": "C12H16CdK2N12O16", "space_group": "C2/m", "property": "orbital make-up of the electronic states", "method": {"name": "r²SCAN+rVV10, with Löwdin's projections of the states", "program": "our DFT code", "known_error": "In our tests on 61 crystals, our DFT code and VASP agreed within 0.05 eV on a centre and 1 point on a share nine times in ten, but another choice of orbitals often changes a share by 10 to 60% of itself, and typically moves a centre by 0.1 eV, or by 0.3 for an early metal's d and 0.7 for a metal's p."}, "notes": ["Our DFT code projects the states on free atoms' orbitals, made orthogonal by Löwdin's method, and our own script averages over energy, so counts and shares are approximate.", "A shell's centre is the mean energy of the middle 80% of its filled states, over all its element's atoms, and its marks are the means around their 10% and 90% points. Its count includes its share of the bonds, so a formally empty shell has one too.", "In our tests against measurement (in arXiv:1505.05245 and arXiv:2007.11150), r²SCAN put the d states of Zn and Cd 1.6 to 3.2 eV too high.", "Energies are from the valence-band top, and states are counted down to −12 eV, or −17 for K 3p and Cd 4d. A shell may have gaps between its marks, so its centre is a mean and needn't be a level. Weight in a distant band can pull a mark far out, and the centre too.", "The shares of the highest filled and the lowest empty state are means over any states that are degenerate with them. Those within 0.3 eV can differ, since a flatter band nearby can outweigh that state.", "The rest of the states lies in shells that aren't named, such as most elements' outer s, or in no orbital, as between the atoms. Most metals' empty p shells aren't projected on, so their neighbours' counts and shares take in part of that weight.", "The remaining notes are on the crystal's structure and ground state.", "The gap in r²SCAN+rVV10 is typically 20 to 30% too narrow, by our tests."], "caution": "Some of these results are doubtful; see the notes after them.", "structure": {"cell": {"a": 10.458, "b": 16.111, "c": 6.831, "beta": 97.85}, "sites": [["K", "4i", 0.3574, 0, 0.2171], ["Cd", "2a", 0, 0, 0], ["C", "4g", 0, 0.3164, 0], ["C", "4h", 0, 0.3176, 0.5], ["C", "8j", 0.1021, 0.1855, 0.5927], ["C", "8j", 0.1044, 0.1842, 0.0889], ["O", "4g", 0, 0.3923, 0], ["O", "4h", 0, 0.3935, 0.5], ["O", "4i", 0.1044, 0, 0.3308], ["O", "4i", 0.1928, 0, 0.8614], ["O", "8j", 0.1988, 0.1496, 0.6805], ["O", "8j", 0.2021, 0.1483, 0.1713], ["N", "4g", 0, 0.1425, 0], ["N", "4h", 0, 0.1432, 0.5], ["N", "8j", 0.1007, 0.2711, 0.591], ["N", "8j", 0.1013, 0.27, 0.0887], ["H", "8j", 0.071, 0.0487, 0.3935], ["H", "8j", 0.178, 0.302, 0.6699], ["H", "8j", 0.1789, 0.3014, 0.1649], ["H", "8j", 0.1981, 0.0493, 0.7785]], "relaxed_in": "r²SCAN+rVV10", "starting_structure": "a measured one from the Crystallography Open Database"}, "values": {"filled_shells": {"K 3p": {"electrons_per_atom": 6.0, "centre_eV": -10.39, "lower_mark_eV": -10.5, "upper_mark_eV": -10.4}, "Cd 4d": {"electrons_per_atom": 10.0, "centre_eV": -5.5, "lower_mark_eV": -6.1, "upper_mark_eV": -3.7}, "C 2p": {"electrons_per_atom": 1.8, "centre_eV": -6.32, "lower_mark_eV": -10.3, "upper_mark_eV": -3.8}, "O 2p": {"electrons_per_atom": 4.8, "centre_eV": -2.71, "lower_mark_eV": -6.5, "upper_mark_eV": -0.3}, "N 2p": {"electrons_per_atom": 4.0, "centre_eV": -4.85, "lower_mark_eV": -10.5, "upper_mark_eV": -0.4}, "H 1s": {"electrons_per_atom": 0.4, "centre_eV": -7.08, "lower_mark_eV": -9.5, "upper_mark_eV": -4.1}}, "shares_within_0.3_eV_of_the_valence_band_top_percent": {"O 2p": 65, "N 2p": 31, "Cd 4d": 2, "C 2p": 1, "the rest": 2}, "shares_within_0.3_eV_of_the_conduction_band_bottom_percent": {"C 2p": 55, "O 2p": 24, "N 2p": 14, "H 1s": 1, "the rest": 6}, "shares_of_the_highest_filled_state_percent": {"O 2p": 78, "N 2p": 19, "the rest": 2}, "shares_of_the_lowest_empty_state_percent": {"C 2p": 56, "O 2p": 23, "N 2p": 13, "the rest": 8}}, "ground_state": {"method": "r²SCAN+rVV10", "program": "our DFT code", "energy_above_hull_meV_per_atom": 0, "magnetic_order": "none"}, "notes_on_the_results": {"notes": ["What a shell has below the lowest energy that is counted, as in the 2s bands of N, O and F, is left out, so its count can be short. That limit may run through a band here, so the marks and centres of C 2p and N 2p may depend on it.", "The highest energy at which K 3p holds most of the states is −10.35 eV, and the next band begins 1.25 eV above that."]}, "run_times": {"this_property": ["Our DFT code, r²SCAN+rVV10 single point with density of states (59 atoms, 36 k-points, 392-point k-mesh for the density of states): 98 s on 16 vCPUs (AMD EPYC)."]}}